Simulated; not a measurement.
{"formula": "Mg14CdZnO16", "space_group": "P4/mmm", "property": "pair of antisites", "of": {"defect": "Cd and Mg on each other's sites", "charge": 0}, "method": {"name": "r²SCAN supercell, relaxed in a fixed cell", "program": "dft", "known_error": "It wasn't checked against measurement; in our tests larger cells changed it by up to 0.52 eV, and may change it by more where the two atoms aren't neighbours or leave their sites."}, "notes": ["Two nearby atoms of unlike elements, from among Cd, Mg and Zn, were exchanged in a supercell of 128 atoms that repeats every 12.0 Å, and all atoms were relaxed in the fixed cell.", "Only the neutral defect was calculated, though in a crystal with a gap a charged one may cost less.", "An element's sites are numbered in the order in which the structure lists them.", "The remaining notes are on the crystal's structure and ground state.", "The gap in r²SCAN is typically 20 to 30% too narrow, by our tests."], "structure": {"cell": {"a": 8.503, "c": 4.259}, "sites": [["Mg", "2e", 0, 0.5, 0.5], ["Mg", "4k", 0.2526, 0.2526, 0.5], ["Mg", "4l", 0.2554, 0, 0], ["Mg", "4n", 0.2507, 0.5, 0], ["Cd", "1b", 0, 0, 0.5], ["Zn", "1d", 0.5, 0.5, 0.5], ["O", "1a", 0, 0, 0], ["O", "1c", 0.5, 0.5, 0], ["O", "2f", 0, 0.5, 0], ["O", "4j", 0.2499, 0.2499, 0], ["O", "4m", 0.265, 0, 0.5], ["O", "4o", 0.2495, 0.5, 0.5]], "relaxed_in": "r²SCAN", "starting_structure": "a calculated one from the Materials Project"}, "values": {"energy_to_exchange_two_nearby_atoms_eV": -0.49}, "ground_state": {"method": "r²SCAN", "program": "dft", "energy_above_hull_meV_per_atom": 37, "magnetic_order": "none"}, "notes_on_the_results": {"notes": ["The cheapest pair is Cd–Mg4 (5.21 Å), whose exchange takes −0.49 eV. Since that is below zero, the crystal is lower with some atoms exchanged than in this order.", "The mean distance to the atoms that were nearest to each site goes from 2.21 to 2.09 Å with Mg on Cd's site (6 O) and from 2.13 to 2.25 Å with Cd on Mg4's site (6 O).", "The crystal's gap in r²SCAN is 3.64 eV, and the swap leaves no level deep in it, and no free electrons or holes.", "A learned potential (PET-OMat) gave DFT its first guesses, and found no other low minimum by pushing the atoms around this pair, leaving aside any in which it goes back. Also relaxed: Cd–Mg3 (3.04 Å), 0.03 eV higher; Cd–Mg2 (3.04 Å), 0.04 eV higher; Cd–Zn (6.01 Å), 0.23 eV higher; Cd–Mg1 (4.25 Å), 0.32 eV higher; Mg2–Zn (2.97 Å), 0.46 eV higher; Mg4–Zn (3.01 Å), 0.46 eV higher; Mg3–Zn (5.19 Å), 0.47 eV higher; Mg1–Zn (4.25 Å), 0.50 eV higher."]}, "run_times": {"this_property": ["The learned potential PET-OMat, relaxations of a supercell with an antisite pair (128 atoms, 9 defect positions): 73 s on 16 vCPUs (AMD EPYC).", "r²SCAN relaxation in a fixed cell, 10 runs (128 atoms, 2×2×2 k-mesh): from 29 s (4 steps) to 61 s (5 steps) on 16 vCPUs (AMD EPYC), summing to 6.9 min.", "r²SCAN single point, 21 runs (128 atoms): from 33 s to 1.8 min (both of those: 2×2×2 k-mesh, spin-polarised) on 16 vCPUs (AMD EPYC), summing to 18 min.", "r²SCAN single point, 2 runs (32 atoms): 13 s (32 k-points) and 17 s (64 k-points) on 4 vCPUs (AMD EPYC).", "Together these used 7.0 vCPU-hours.", "Its runs, timed or not, include those on the perfect crystal."]}}